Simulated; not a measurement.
{"material": "amorphous Si₇₃Mg₁₅Y₁₂ oxide", "nominal_atomic_percent": {"Mg": 5.38, "O": 64.16, "Si": 26.16, "Y": 4.3}, "how_its_cells_were_made": "The learned potential PET-MAD-S 1.6 cooled 6 melts of about 100 atoms (starting temperature 3800 to 4300 K) at 83 to 95 K/ps, with its pressure corrected to DFT's, to 45% of their starting temperature, and then to 300 K in a few ps. VASP, in r²SCAN+rVV10 without spin, then relaxed each glass's atoms and volume at 0 K. Springs kept the hot anions from pairing. So fast a quench leaves more disorder than a real glass has, and the composition may really crystallise or unmix.", "cell": "Number 1 of 6. One cell's values scatter about the glass's.", "atoms_in_the_cell": {"Mg": 5, "O": 63, "Si": 26, "Y": 4}, "structure": {"method": "A learned potential's quench, last relaxed in r²SCAN+rVV10 by our DFT code.", "cubic_cell_side_angstrom": 11.048, "positions_angstrom": {"Mg": [[10.41, 9.93, 9.67], [7.99, 1.22, 2.27], [7.11, 8.93, 9.9], [3.91, 4.52, 5.83], [10.59, 1.3, 3.96]], "O": [[8.96, 8.73, 10.46], [3.72, 0.84, 9.05], [1.84, 6.76, 7.16], [7.53, 6.78, 4.1], [4.02, 6.66, 1.1], [8.72, 4.45, 5.12], [10.7, 3.57, 3.62], [2.03, 8.09, 9.37], [2.14, 5.0, 5.12], [10.05, 6.3, 0.12], [8.63, 1.46, 4.13], [8.61, 6.57, 6.71], [5.37, 8.04, 3.67], [6.69, 10.92, 2.08], [10.62, 8.52, 1.35], [6.1, 7.5, 6.09], [3.05, 8.72, 4.44], [1.65, 0.42, 7.38], [3.18, 4.51, 2.37], [4.91, 5.35, 10.13], [9.38, 8.73, 3.7], [10.77, 2.18, 7.2], [8.17, 3.96, 10.96], [5.27, 5.42, 4.53], [4.8, 0.67, 0.4], [4.19, 9.95, 2.28], [10.83, 8.29, 8.17], [6.0, 10.5, 9.2], [8.15, 1.92, 6.79], [0.9, 9.41, 3.31], [8.43, 4.43, 2.5], [4.18, 4.94, 7.6], [3.58, 9.69, 7.69], [9.09, 4.12, 7.72], [3.92, 2.79, 4.77], [1.23, 1.77, 5.1], [10.87, 5.38, 6.27], [10.03, 10.96, 2.35], [6.55, 5.95, 8.2], [0.84, 7.39, 4.94], [6.71, 2.75, 1.82], [9.16, 2.17, 9.35], [4.19, 0.88, 6.47], [4.59, 1.33, 3.04], [9.94, 6.16, 3.51], [10.64, 11.03, 5.6], [2.04, 6.99, 2.68], [0.21, 0.06, 10.98], [10.81, 3.85, 10.69], [0.83, 1.62, 2.23], [6.23, 1.74, 5.03], [0.59, 5.88, 9.2], [8.33, 7.38, 1.71], [6.26, 7.53, 10.9], [9.55, 10.76, 8.21], [9.54, 1.9, 0.9], [6.18, 5.21, 1.36], [1.55, 5.54, 0.59], [7.58, 10.63, 5.85], [4.91, 10.5, 4.75], [3.9, 9.54, 10.28], [7.42, 8.54, 7.91], [4.5, 7.47, 8.56]], "Si": [[2.71, 5.92, 1.66], [8.78, 7.26, 3.25], [7.19, 7.07, 7.29], [7.72, 1.16, 5.42], [9.31, 5.1, 6.48], [9.43, 7.72, 0.55], [5.15, 0.19, 1.92], [7.41, 4.12, 1.31], [0.25, 5.4, 10.69], [9.5, 4.59, 3.7], [4.94, 5.85, 8.6], [1.2, 6.08, 5.84], [3.21, 0.29, 7.62], [10.89, 0.89, 1.2], [4.38, 9.31, 3.74], [9.44, 2.99, 10.69], [5.41, 6.3, 0.32], [4.68, 1.24, 4.83], [9.29, 2.48, 7.77], [3.48, 8.63, 9.01], [5.99, 6.86, 4.55], [0.53, 1.05, 6.37], [1.72, 8.1, 3.8], [4.66, 10.97, 10.03], [10.48, 9.41, 2.68], [0.97, 7.26, 8.43]], "Y": [[5.12, 3.67, 3.04], [5.88, 9.89, 6.94], [9.51, 9.49, 6.73], [1.77, 3.21, 3.63]]}}, "density": {"method": "The volume that VASP's r²SCAN+rVV10 gave after the learned potential's quench.", "known_error": "It was 4% from the measured density (root mean square) in 45 oxide glasses and dense films.", "g_per_cm3": 2.73}, "thermal_conductivity": {"method": "Calculated by the harmonic theory of Allen and Feldman, in r²SCAN+rVV10 without spin, by our plane-wave PAW DFT code. That relaxed the cell's atoms again at its volume, to 0.003 eV/Å, and found its force constants by perturbation theory, at 500 eV and Γ. They were interpolated to 4×4×4 wavevectors, with the long-ranged forces of the Born charges. A mode's diffusivity sums its couplings to the others by the heat flux, and we gave that sum's delta function a Gaussian's standard deviation of 1.5 meV, which is four spacings of the lower half of the modes. The modes have Bose–Einstein statistics, and the structure is frozen at every temperature. Anharmonicity, the long free paths of sound waves, any electrons' heat and a film's interfaces are left out.", "known_error": "It usually reads low, and it failed its check on films. For about 55 bulk oxide glasses at room temperature, it gave a median 0.8 of the measured value, and 0.65 to 1.1 for eight in ten. About a quarter of those were measured as diffusivities, which we multiplied by our own heat capacities. For 19 oxide and nitride films the median was 0.8 too, but that range was 0.5 to 1.6, and it predicted the changes between one laboratory's films no better than assuming none. In–Zn and In–Ga–Zn oxides read 0.45 to 0.75, and no oxide of Hf or Zr could be checked. Other temperatures are nearly unchecked, and the cold values can be much lower still, as Si₃N₄'s was at 100 K.", "at_300_k_w_per_m_k": 0.844, "along_x_y_and_z_at_300_k_w_per_m_k": [0.903, 0.733, 0.894], "by_temperature_w_per_m_k": {"100 K": 0.416, "150 K": 0.581, "200 K": 0.697, "250 K": 0.781, "300 K": 0.844, "400 K": 0.929, "500 K": 0.983, "600 K": 1.02}}, "dielectric_response": {"method": "Perturbation theory in r²SCAN+rVV10 by our DFT code, on a shifted 2×2×2 mesh, with the ions' part from the harmonic modes at Γ. One soft mode can dominate that part in a cell.", "known_error": "These weren't themselves checked against measurements. In 356 oxide cells both constants were a median 2% above those of a method in VASP, whose static constant erred by about 25% against measured oxides. That one was 1.6 to 1.8 times too high for five of nine films with much La or Zr, and only 0.4 to 0.6 of the four highest measured constants, those of Nb₂O₅, SrTa₂O₆, LaLuO₃ and a bismuth borate.", "electronic_dielectric_constant": 2.44, "static_dielectric_constant": 5.64, "mean_born_charges_e": {"Mg": 1.98, "O": -1.7, "Si": 3.21, "Y": 3.44}}, "run_times": ["r²SCAN+rVV10 relaxation, perturbation theory with a field and Allen–Feldman sums in our DFT code (98 atoms): 475 s on 16 vCPUs (AMD EPYC)."]}